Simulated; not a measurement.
{"formula": "LaCrN3", "space_group": "C2/c", "property": "orbital make-up of the electronic states", "method": {"name": "r²SCAN, with Löwdin's projections of the states", "program": "our DFT code", "known_error": "In our tests on 61 crystals, our DFT code and VASP agreed within 0.05 eV on a centre and 1 point on a share nine times in ten, but another choice of orbitals often changes a share by 10 to 60% of itself, and typically moves a centre by 0.1 eV, or by 0.3 for an early metal's d and 0.7 for a metal's p."}, "notes": ["Our DFT code projects the states on free atoms' orbitals, made orthogonal by Löwdin's method, and our own script averages over energy, so counts and shares are approximate.", "A shell's centre is the mean energy of the middle 80% of its filled states, over all its element's atoms, and its marks are the means around their 10% and 90% points. Its count includes its share of the bonds, so a formally empty shell has one too.", "What a shell has below the lowest energy that is counted, as in the 2s bands of N, O and F, is left out, so its count can be short.", "Energies are from the valence-band top, and states are counted down to −12 eV. A shell may have gaps between its marks, so its centre is a mean and needn't be a level. Weight in a distant band can pull a mark far out, and the centre too.", "The shares of the highest filled and the lowest empty state are means over any states that are degenerate with them. Those within 0.3 eV can differ, since a flatter band nearby can outweigh that state.", "The rest of the states lies in shells that aren't named, such as most elements' outer s, or in no orbital, as between the atoms. Most metals' empty p shells aren't projected on, so their neighbours' counts and shares take in part of that weight.", "The d shell of La is wide enough to take in part of the neighbours' states, so its weight in the filled states can be too high.", "The f shell of La is empty in the free atom, so its count is mixed in from other states, and its weight in the filled states depends much on the projection.", "r²SCAN puts the empty f levels of La too low, so their share of the lowest empty states can be too high.", "The remaining notes are on the crystal's structure and ground state.", "The gap in r²SCAN is typically 20 to 30% too narrow, by our tests."], "structure": {"cell": {"a": 10.166, "b": 10.211, "c": 5.954, "beta": 106.12}, "sites": [["La", "4e", 0, 0.0974, 0.25], ["La", "4e", 0, 0.6638, 0.25], ["Cr", "8f", 0.214, 0.4132, 0.2583], ["N", "8f", 0.1168, 0.1141, 0.6626], ["N", "8f", 0.1335, 0.2777, 0.1596], ["N", "8f", 0.1618, 0.478, 0.5122]], "relaxed_in": "r²SCAN", "starting_structure": "a calculated one from the Materials Project"}, "values": {"filled_shells": {"La 5d": {"electrons_per_atom": 1.3, "centre_eV": -2.45, "lower_mark_eV": -3.9, "upper_mark_eV": -0.6}, "La 4f": {"electrons_per_atom": 0.2, "centre_eV": -1.39, "lower_mark_eV": -3.4, "upper_mark_eV": -0.2}, "Cr 3d": {"electrons_per_atom": 4.2, "centre_eV": -3.27, "lower_mark_eV": -4.1, "upper_mark_eV": -1.7}, "N 2p": {"electrons_per_atom": 3.8, "centre_eV": -2.24, "lower_mark_eV": -3.9, "upper_mark_eV": -0.4}}, "shares_within_0.3_eV_of_the_valence_band_top_percent": {"N 2p": 84, "La 5d": 6, "Cr 3d": 4, "La 4f": 3, "the rest": 3}, "shares_within_0.3_eV_of_the_conduction_band_bottom_percent": {"Cr 3d": 54, "N 2p": 29, "La 5d": 9, "La 4f": 4, "the rest": 4}, "shares_of_the_highest_filled_state_percent": {"N 2p": 87, "La 5d": 4, "La 4f": 4, "Cr 3d": 1, "the rest": 3}, "shares_of_the_lowest_empty_state_percent": {"Cr 3d": 57, "N 2p": 24, "La 5d": 12, "La 4f": 2, "the rest": 5}}, "ground_state": {"method": "r²SCAN", "program": "our DFT code", "energy_above_hull_meV_per_atom": 156, "magnetic_order": "none"}, "run_times": {"this_property": ["Our DFT code, r²SCAN single point with density of states (20 atoms, 80 k-points, 640-point k-mesh for the density of states): 44 s on 16 vCPUs (AMD EPYC)."]}}